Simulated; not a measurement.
{"formula": "Pr2CuO4", "space_group": "Cmce", "property": "electric field gradients and quadrupole couplings", "method": {"name": "r²SCAN+U (U = 3 eV on Cu)", "program": "our DFT code", "known_error": "In our tests on 74 crystals, none a known magnet or with a U, 83 quadrupole couplings lay typically 10% from the measured ones, but small ones can be far off, and in four salts with nearly degenerate d orbitals Fe's Mössbauer splittings were mostly 1.6 to 3 times too large."}, "notes": ["The gradients are for atoms at rest. Vzz is the tensor's principal value of largest size. A coupling is the size of eQVzz/h, for the isotope's tabulated quadrupole moment Q (Stone, IAEA, INDC(NDS)-0833, 2021). A site's number counts its element's sites in the structure's order.", "The gradients are those of the magnetic state, whose order, uneven filling of the orbitals or slight distortion can give a site a gradient or an asymmetry that the structure's symmetry forbids. Where it makes a site's atoms differ, the largest is given. An NQR line leaves out the hyperfine field of that order, which would split it.", "Any hyperfine field from the 4f moments of Pr is left out.", "The remaining notes are on the crystal's structure and ground state.", "A real form can lie above another if it is made at high pressure or temperature. DFT can also misrank two forms, as r²SCAN puts rutile above anatase, and hcp Co above bcc.", "Pr is calculated as trivalent, with its 4f electrons held in the core, so their moment and levels are left out. Its PAW file is pslibrary's, regenerated with an added f projector that was set by agreement with VASP.", "Pr's filled 4f level can really lie above the anions' bands, and narrow the gap greatly.", "In our tests on ten oxides and oxychlorides of divalent Cu, the gap in r²SCAN with a U missed measured ones by 0.4 eV on average, and was from 1.0 too narrow to 0.4 too wide.", "r²SCAN+U can choose the wrong magnetic order, or give one to a crystal that really has none."], "caution": "The crystal's structure or ground state is in some doubt; see the notes after the results.", "values": {"sites": {"Pr": {"Vzz_1e21_V_per_m2": null}, "Cu": {"Vzz_1e21_V_per_m2": -12.8, "asymmetry": 0.12, "Vzz_axis": "at 90° to its shortest bond (to O)", "isotope": "63Cu", "quadrupole_coupling_size_MHz": 68.2, "highest_NQR_line_MHz": 34.2}, "O1": {"Vzz_1e21_V_per_m2": 6.75, "asymmetry": 0.5, "isotope": "17O", "quadrupole_coupling_size_MHz": 4.18, "highest_NQR_line_MHz": 1.2}, "O2": {"Vzz_1e21_V_per_m2": -2.07, "asymmetry": 0.66, "isotope": "17O", "quadrupole_coupling_size_MHz": 1.28, "highest_NQR_line_MHz": 0.36}}}, "structure": {"cell": {"a": 5.279, "b": 12.957, "c": 5.467}, "sites": [["Pr", "8f", 0, 0.1382, 0.4871], ["Cu", "4a", 0, 0, 0], ["O", "8e", 0.25, 0.4876, 0.25], ["O", "8f", 0, 0.1842, 0.0561]], "relaxed_in": "r²SCAN+U (U = 3 eV on Cu)", "starting_structure": "a calculated one from the Materials Project"}, "ground_state": {"method": "r²SCAN+U", "program": "our DFT code", "energy_above_hull_meV_per_atom": 24, "magnetic_order_without_4f_moments": "antiferromagnetic"}, "notes_on_the_results": {"notes": ["In 10²¹ V/m², Vzz comes out as −18.0 (asymmetry 0.05) at Pr. That isn't given as a value, since the 4f electrons are frozen as a round shell, which leaves out their own gradient.", "Among the atoms of Cu, Vzz lies along 2 different directions.", "By Löwdin's projections, Cu's d orbitals hold 9.32 electrons, and dxy + dx²−y² − (dxz + dyz)/2 − dz² is −0.59, with z along the axis of Vzz. These counts move charge from anions to cations, so they compare only between sites with like neighbours, and to about 0.03 electron. A positive imbalance makes Vzz more positive, but uneven p orbitals, which aren't counted, often outweigh it.", "The remaining notes are on the crystal's structure and ground state.", "The crystal lies 24 meV per atom above another structure of this formula, a measured one (COD 1539848) in space group I4/mmm.", "The electrons with a U may settle in several states, and this is the lowest that a search found in this cell."]}, "run_times": {"this_property": ["Our DFT code, r²SCAN+U single point with electric field gradients (14 atoms, 200 k-points, spin-polarised): 22 s on 16 vCPUs (AMD EPYC).", "Our DFT code, r²SCAN+U single point (14 atoms, 200 k-points, spin-polarised): 25 s on 16 vCPUs (AMD EPYC).", "Together these used 13 vCPU-minutes."]}}